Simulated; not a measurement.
{"formula": "KCaZnF6", "space_group": "Imma", "property": "refractive index and optical absorption", "method": {"name": "r²SCAN by independent particles, moved to HSE06's gap, without excitons, local fields, phonons or spin–orbit coupling", "program": "dft", "known_error": "We have no test on magnets, and in our tests on 54 other crystals with direct gaps over 1.2 eV, it missed the refractive index measured below the gap by 3% on average."}, "notes": ["The onsets share the error of HSE06's gap. We have no test on such magnets, and in our tests on 44 magnetic insulators of 3d metals HSE06 missed the measured gap by 0.7 eV on average.", "Coordinates of k are in the reciprocal axes of the conventional cell.", "The remaining notes are on the crystal's structure and ground state.", "r²SCAN can choose the wrong magnetic order, or give one to a crystal that really has none."], "caution": "Some of these results are doubtful; see the notes after them.", "structure": {"cell": {"a": 7.275, "b": 7.465, "c": 9.665}, "sites": [["K", "4e", 0, 0.25, 0.6542], ["Ca", "4c", 0.25, 0.25, 0.25], ["Zn", "4a", 0, 0, 0], ["F", "4e", 0, 0.25, 0.0861], ["F", "4e", 0, 0.25, 0.3792], ["F", "16j", 0.1816, 0.0401, 0.8666]], "relaxed_in": "r²SCAN", "starting_structure": "a calculated one from the Alexandria database"}, "values": {"refractive_index_at_long_wavelengths": 1.78, "electronic_permittivity": 3.25, "refractive_index_at_589_nm": 2.53, "refractive_index_at_589_nm_by_polarisation": {"along a": 2.88, "along b": 1.52, "along c": 3.19}, "birefringence_at_long_wavelengths": 0.61, "birefringence_at_589_nm": 1.679, "abbe_number": null, "onset_of_direct_absorption_at_1_per_μm_eV": 2.03, "onset_above_band_gap_eV": 0.04, "onset_of_direct_absorption_at_10_per_μm_eV": 2.16, "direct_absorption_at_589_nm_per_μm": 8.7, "efficiency_of_an_ideal_solar_cell_0.5_μm_thick_by_direct_absorption_percent": 21.7}, "ground_state": {"method": "r²SCAN", "program": "dft", "energy_above_hull_meV_per_atom": 43, "magnetic_order": "antiferromagnetic"}, "notes_on_the_results": {"notes": ["Every transition is moved up by 1.36 eV, which makes the least direct gap 2.03 eV, as in HSE06. The band gap in HSE06 is 1.99 eV, and without phonons nothing is absorbed between the two.", "The transition across r²SCAN's least direct gap, at the zone-boundary point k = (0.5, 0, 0.5), is forbidden or nearly so: its Kane energy 2|p|²/m is under 0.01 eV. No transition at that point up to 3.0 eV higher has a mean Kane energy of 1 eV.", "The polarisations' onsets lie close together: their spread, from where one reaches 1 per μm to where all do, is 0.04 eV.", "Up to 9 eV, the mean ε₂, smoothed by 0.1 eV, has peaks of 6.8 at 2.4 eV, 2.9 at 3.1 eV and 1.5 at 4.5 eV.", "Light of 589 nm lies above the direct gap, so the index there is the real part of a complex one, which we haven't tested and which can change fast with the wavelength. The mean index doesn't rise from 656 nm to 486, where it is 2.20 and 1.26, so it has no Abbe number.", "The mean indices, the absorption, its onsets and the efficiency are from n and k averaged over the three principal polarisations, whose permittivities are the eigenvalues of the complex tensor. The electronic permittivity is the mean of those eigenvalues in the static limit, and so needn't be the mean index squared. At 589 nm the three polarisations have indices of 1.52, 2.88 and 3.19, and coefficients 4πk/λ of 1.8, 11 and 13 per μm. Where the polarisations differ much, a real film or powder can be far from their mean, depending on its grains' size and orientation.", "Sunlight (AM1.5G) offers 14.9 mA/cm² above the band gap of 1.99 eV, of which a film 500 nm thick on a mirror, with no reflection at its front, absorbs 14.0. With only the radiative loss of a perfect absorber with that gap, a film's efficiency would be 21.7%. That is as uncertain as the absorption near the edge.", "At photon energies where a polarisation has a negative ε₁ and an ε₂ under 0.05, it reflects light and hardly absorbs it, so its k counts as zero in the absorption, the onsets and the efficiency.", "The shift exceeds the gap that it corrects, so the strength of the absorption near the edge is uncertain. Where that absorption is strong, the index is uncertain too, even at long wavelengths. In a magnet one shift for all transitions is crude, and those within an ion's own shell, which colour many such crystals, are missing.", "The remaining notes are on the crystal's structure and ground state.", "Where a spin is spread over several atoms, as here, the gap in r²SCAN was typically about half of HSE06's in our tests."]}, "run_times": {"this_property": ["HSE06 single point with band energies (18 atoms, 3×3×3 k-mesh, bands at 6 k-points, spin-polarised): 43 s on 16 vCPUs (Intel Xeon).", "r²SCAN single point with independent-particle optics (18 atoms, 144 k-points, 72-point k-mesh for the optics, 139 bands, k·p interpolation between the k-points, spin-polarised): 44 s on 16 vCPUs (Intel Xeon).", "r²SCAN single point with independent-particle optics (18 atoms, 144 k-points, 1 k-point for the optics, 34 empty bands, spin-polarised): 34 s on 16 vCPUs (Intel Xeon).", "Together these used 32 vCPU-minutes."]}}